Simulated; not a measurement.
{"formula": "Cs6AuH4", "space_group": "Cmcm", "property": "Bader charges", "method": {"name": "r²SCAN+rVV10, with Bader's analysis of the density", "program": "our DFT code", "known_error": "In our tests on over 100 crystals, our DFT code's and VASP's mean charges of an element differed by 0.01 e in the median, and by about 0.3 e at most, in perchlorates, where our DFT code's match a calculation with all the electrons."}, "notes": ["Sites are numbered by element in the order of the structure's list, and are given only where an element's atoms differ by 0.05 e or more.", "A Bader charge is not an oxidation state: in a salt it's usually smaller, and in an alloy it also counts how the atoms share the space.", "Our own script averages the atoms' charges, and gives any maximum of the density on a bond between two like atoms of a non-metal or metalloid to those atoms.", "Electrons between the atoms, as in an electride, count as an atom's unless the density has a maximum there.", "The values leave out spin–orbit coupling."], "values": {"mean_charges_e": {"Cs": 0.69, "Au": -1.07, "H": -0.76}, "charges_of_unlike_sites_e": {"Cs1": 0.74, "Cs2": 0.58, "Cs3": 0.73, "Cs4": 0.68}, "mean_basin_volumes_Å3": {"Cs": 43.2, "Au": 49.6, "H": 19.5}}, "structure": {"cell": {"a": 4.599, "b": 14.777, "c": 22.771}, "sites": [["Cs", "4a", 0, 0, 0], ["Cs", "4c", 0, 0.161, 0.25], ["Cs", "8f", 0, 0.2683, 0.5853], ["Cs", "8f", 0, 0.4604, 0.1535], ["Au", "4c", 0, 0.8448, 0.25], ["H", "8f", 0, 0.0952, 0.1208], ["H", "8f", 0, 0.3623, 0.0373]], "relaxed_in": "r²SCAN+rVV10", "starting_structure": "a calculated one from the Alexandria database"}, "ground_state": {"method": "r²SCAN+rVV10", "program": "our DFT code", "energy_above_hull_meV_per_atom": 44, "magnetic_order": "none"}, "notes_on_the_results": {"notes": ["The remaining notes are on the crystal's structure and ground state.", "The ground state's Fermi level lies about 0.4 eV above a gap of about 2.3 eV, with 2 electrons between them for every 22 atoms."]}, "run_times": {"this_property": ["Our DFT code, r²SCAN+rVV10 single point with Bader charges (22 atoms, 225 k-points): 57 s on 16 vCPUs (Intel Xeon)."]}}